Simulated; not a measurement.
{"formula": "Ba2Sr3As4", "space_group": "P2_1/c", "property": "doping limits", "method": {"name": "r²SCAN+rVV10 supercells of the charged native defects, at one k-point, corrected for their size, and set against HSE06's band edges", "program": "VASP 6.6.1, with our DFT code for the band edges and the permittivity, and pydefect 0.10.1 for the correction", "known_error": "Where two crystals' limits differed by 0.75 eV or more, the one with the lower value had reached the higher measured carrier density in 26 of 26 p-type pairs, mostly against three oxides, and 36 of 47 n-type ones, and in wide gaps the limits can be too hopeful by 0.7 eV or more."}, "notes": ["A limit is the Fermi level at which the first of these native defects costs nothing, and says nothing of whether a dopant dissolves or is shallow."], "caution": "The crystal's structure or ground state is in some doubt; see the notes after the results.", "values": {"host_band_gap_eV": 1.29, "p_type_limit_above_valence_band_eV": -0.31, "n_type_limit_below_conduction_band_eV": null, "growth_for_these_limits": "the best for each doping"}, "structure": {"cell": {"a": 8.911, "b": 8.352, "c": 8.284, "beta": 114.13}, "sites": [["Ba", "4e", 0.3058, 0.1785, 0.4529], ["Sr", "2a", 0, 0, 0], ["Sr", "4e", 0.2854, 0.6516, 0.288], ["As", "4e", 0.003, 0.1085, 0.6097], ["As", "4e", 0.3954, 0.5349, 0.6785]], "relaxed_in": "r²SCAN+rVV10", "starting_structure": "a guess, made by putting other elements into another crystal's structure, and relaxing or resizing it with learned potentials"}, "ground_state": {"method": "r²SCAN+rVV10", "program": "our DFT code", "energy_above_hull_meV_per_atom": 0, "magnetic_order": "none"}, "notes_on_the_results": {"notes": ["The limits are from vacancies of Ba, Sr and As; the vacancy of a whole As₂ group; interstitial Ba, Sr and As; the antisites Ba on As, Sr on As, As on Ba and As on Sr. Net charges are in brackets, with any spin. The elements' usual charges are no guide here, so each is taken with its electrons paired at growing charges of both signs, up to one that is too great for it, and beyond 4 only as far as its ions' full charges lead. One that involves only Ba or Sr keeps its usual charge, though. Unpaired electrons are tried where one of those states has a level for them. A listed state needn't be the defect's stable one anywhere in the gap, and at a high charge may include carriers that the host traps beside it. A defect that rebuilds its bonds in a way that wasn't calculated may cost less, which would make a limit too hopeful. No group was calculated as an interstitial. The supercell has 54 atoms, and its images lie 11.8 Å apart. There, at one k-point, VASP relaxed 140 defect structures with PBEsol, and then, with r²SCAN+rVV10, each defect's best at each charge that it held. A relaxation stops, often at its first step in the second functional, once it is predicted to gain under 4 meV more in the first or 8 meV in the second, and that gain is counted. One that runs out of steps may have up to 50 meV left. The size correction (after Kumagai and Oba) uses a static permittivity of 18 to 21 by axis.", "Aligned by the mean electrostatic potential, HSE06's valence-band top lies 0.22 eV below r²SCAN+rVV10's, and its conduction-band bottom 0.16 eV above r²SCAN+rVV10's, whose gap is 0.91 eV with the supercell's settings. The chemical potentials are bounded by the crystal's competing phases, calculated in our DFT code with r²SCAN+rVV10 at 0 K. Any lower form of its own formula is ignored.", "p-type limit: −0.31 eV, counted from the valence-band top into the gap, and so inside the band. Only with the Fermi level there would the As vacancy (3+) and interstitial As (3+) cost nothing. This is in the growth that favours p-type doping most, with chemical potentials, counted from the elements at 0 K, of −1.98 eV for Ba, −1.91 eV for Sr and −0.67 eV for As, in equilibrium with solid Sr₅As₄ (structure by analogy).", "In that growth, with the Fermi level at the valence-band top, the formation energies, in the order in which the donors would pin it, are 0.92 eV for the As vacancy (3+), 0.92 eV for interstitial As (3+), 0.79 eV for interstitial As (2+, spin 1/2), 1.26 eV for As on Sr (3+), 0.96 eV for the As vacancy (2+, spin 1/2), 1.18 eV for As on Sr (2+, spin 1/2), 3.67 eV for Ba on As (5+), 3.77 eV for Sr on As (5+), 2.34 eV for Sr on As (3+), 1.61 eV for interstitial Sr (2+), 3.26 eV for Sr on As (4+, spin 1/2), 3.33 eV for Ba on As (4+, spin 1/2), 3.36 eV for the As₂ vacancy (4+), 2.71 eV for Ba on As (3+), 0.92 eV for interstitial As (+), 0.93 eV for the As vacancy (+), 2.82 eV for the As₂ vacancy (3+, spin 1/2), 2.25 eV for interstitial Ba (2+), 1.16 eV for As on Sr (+), 2.73 eV for Sr on As (2+, spin 1/2), 1.43 eV for As on Ba (+), 2.90 eV for the As₂ vacancy (2+), 3.28 eV for Ba on As (2+, spin 1/2), 3.18 eV for the As₂ vacancy (+, spin 1/2), 3.42 eV for Sr on As (+, spin 1) and 3.69 eV for Ba on As (+, spin 1). Around the As vacancy (3+), its 4 nearest Sr (at first 3.06 to 3.23 Å away) move by 0.1 to 0.4 Å outwards, and its 3 nearest Ba (at first 3.23 to 3.43 Å away) move about 0.1 Å outwards.", "n-type limit: not settled, since the whole cell rearranged around Sr on As (4−), which might pin first. The structures that did settle put it at −0.09 eV or more, counted from the conduction-band bottom into the gap. Only with the Fermi level at that value would the As vacancy (2−, spin 1/2) and the Sr vacancy (2−) cost nothing. This is with chemical potentials, counted from the elements at 0 K, of −1.36 eV for Ba, −1.29 eV for Sr and −1.45 eV for As, in equilibrium with solid Sr₅As₄ (structure by analogy).", "In that growth, with the Fermi level at the conduction-band bottom, the formation energies, in the order in which the acceptors would pin it, are 0.19 eV for the As vacancy (2−, spin 1/2), 0.19 eV for the Sr vacancy (2−), 0.36 eV for the As vacancy (3−), 0.57 eV for the As vacancy (4−, spin 1/2), 1.11 eV for As on Sr (5−), 1.02 eV for interstitial As (3−), 1.84 eV for As on Ba (5−), 0.39 eV for the As vacancy (−), 1.65 eV for Ba on As (4−, spin 1/2), 1.90 eV for As on Ba (4−, spin 1/2), 1.00 eV for the Ba vacancy (2−), 1.54 eV for As on Sr (3−), 1.83 eV for As on Ba (3−), 1.99 eV for Ba on As (3−), 1.82 eV for As on Sr (2−, spin 1/2), 2.15 eV for Ba on As (2−, spin 1/2), 2.23 eV for As on Ba (2−, spin 1/2), 1.13 eV for interstitial As (−), 2.04 eV for the Ba vacancy (−, spin 1/2), 2.07 eV for As on Sr (−), 2.11 eV for the As₂ vacancy (−, spin 1/2), 2.64 eV for As on Ba (−), 2.67 eV for Ba on As (−) and 2.81 eV for Sr on As (−). For Sr on As (3−) there is only a rough estimate from PBEsol, by which it would pin the Fermi level later. Around the As vacancy (2−, spin 1/2), its nearest As (at first 2.55 Å away) moves about 0.1 Å outwards.", "The As₂ vacancy (6+), the As₂ vacancy (5+), As on Ba (3+) and As on Ba (2+) are left out, since each doesn't hold that charge here, and takes electrons from the valence band or from distant atoms. The As₂ vacancy (2−) is left out, since it doesn't hold that charge here, and gives electrons to the conduction band or to distant atoms. A hole or an electron in a wide orbital that is made of a band's own states is taken to move with that band's edge from r²SCAN to HSE06. The formation energies above include that change, which is 0.22 eV for the Ba vacancy (−, spin 1/2) and 0.16 eV for the As vacancy (4−, spin 1/2).", "The remaining notes are on the crystal's structure and ground state.", "At its size, the gap in r²SCAN+rVV10 is typically 20 to 40% too narrow, by our tests, and can be under half the real one."]}, "run_times": {"this_property": ["Our DFT code, r²SCAN single point (18 atoms, 16 k-points): 13 s on 4 vCPUs (Intel Xeon).", "Our DFT code, r²SCAN single point (18 atoms, 72 k-points): 20 s on 16 vCPUs (Intel Xeon).", "Our DFT code, r²SCAN single point with band energies, 4 runs (18 atoms, 16 k-points): from 10 s (bands at 20 k-points) to 20 s (bands at 55 k-points) on 16 vCPUs (Intel Xeon), summing to 61 s.", "Our DFT code, r²SCAN single point with band energies, 3 runs (18 atoms): from 24 s (16 k-points, bands at 5 k-points) to 43 s (36 k-points, bands at 4 k-points) on 4 vCPUs (Intel Xeon), summing to 92 s.", "Our DFT code, HSE06 single point with band energies (18 atoms, 36 k-points, bands at 7 k-points): 10 min on 32 vCPUs (Intel Xeon).", "Our DFT code, r²SCAN DFPT Γ-point phonons, permittivity and Born charges with their ground state (18 atoms, 40 k-points, 192-point k-mesh for the field's response in a reduced basis): 27 min on 16 vCPUs (Intel Xeon).", "pydefect, finite-size charge corrections, 196 runs: 2 to 3 s each on 4 vCPUs (AMD EPYC), summing to 7.2 min.", "Its runs, timed or not, include those on the perfect crystal, and any on an element, but not those behind its hull of competing phases."]}}